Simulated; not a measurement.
{"formula": "Pd3VSe4", "space_group": "P-43m", "property": "Bader charges", "method": {"name": "r²SCAN+rVV10, with Bader's analysis of the density", "program": "our DFT code", "known_error": "In our tests on over 100 crystals, our DFT code's and VASP's mean charges of an element differed by 0.01 e in the median, and by about 0.3 e at most, in perchlorates, where our DFT code's match a calculation with all the electrons."}, "notes": ["A Bader charge is not an oxidation state: in a salt it's usually smaller, and in an alloy it also counts how the atoms share the space.", "Our own script averages the atoms' charges, and gives any maximum of the density on a bond between two like atoms of a non-metal or metalloid to those atoms.", "Electrons between the atoms, as in an electride, count as an atom's unless the density has a maximum there.", "The remaining notes are on the crystal's structure and ground state.", "Without a U, r²SCAN+rVV10 can turn an insulating sulfide or selenide with moments into a metal, as r²SCAN did GaV₄S₈ in our tests, though most such metals had no gap in HSE06 either."], "caution": "The crystal's structure or ground state is in some doubt; see the notes after the results.", "values": {"mean_charges_e": {"Pd": 0.06, "V": 1.32, "Se": -0.37}, "mean_basin_volumes_Å3": {"Pd": 21.6, "V": 10.2, "Se": 29.5}}, "structure": {"cell": {"a": 5.781}, "sites": [["Pd", "3c", 0, 0.5, 0.5], ["V", "1b", 0.5, 0.5, 0.5], ["Se", "4e", 0.2635, 0.2635, 0.2635]], "relaxed_in": "r²SCAN+rVV10", "starting_structure": "a calculated one from the Alexandria database"}, "ground_state": {"method": "r²SCAN+rVV10", "program": "our DFT code", "energy_above_hull_meV_per_atom": 149, "magnetic_order": "ferromagnetic"}, "notes_on_the_results": {"notes": ["The remaining notes are on the crystal's structure and ground state.", "DFT often gives a metal weak moments that the real one lacks, so this one's may not be real."]}, "run_times": {"this_property": ["Our DFT code, r²SCAN+rVV10 single point with Bader charges (8 atoms, 500 k-points, spin-polarised): 85 s on 4 vCPUs (AMD EPYC)."]}}